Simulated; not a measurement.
{"formula": "Cu2GaBS4", "space_group": "I-4", "property": "dielectric response", "method": {"name": "r²SCAN perturbation theory, at 0 K", "program": "dft"}, "notes": ["Our six compounds of Cu had electronic permittivities 15 to 38% too high.", "The indices and the reflectance, at normal incidence, hold well below the gap and above the vibrations, and the polarisability is by Clausius and Mossotti's relation. A single permittivity is a mean over directions, and the single index and the reflectance follow from the mean electronic permittivity. The principal indices are listed lowest first, and the birefringence is their spread.", "Tensors have x along a and y in the plane of a and b, and a Born tensor is that of the atom at its site's listed position, with a row for each direction of the field. An element's sites are numbered in the structure's order.", "The listed frequencies are harmonic, at Γ and transverse, with each degenerate set given once. Stability away from Γ wasn't calculated.", "The static permittivity is for a cell that keeps its shape, so it leaves out any part from a piezoelectric strain.", "The remaining notes are on the crystal's structure and ground state.", "r²SCAN puts Cu's and Ag's filled d levels too high, so such a compound's gap is typically 0.6 to 1.1 eV too narrow, and can close."], "caution": "Some of these results are doubtful; see the notes after them.", "values": {"static_permittivity": 9.52, "electronic_permittivity": 7.51, "ionic_permittivity": 2.0, "refractive_index": 2.74, "principal_refractive_indices": [2.734, 2.745, 2.745], "birefringence": 0.011, "reflectance_below_the_gap": 0.217, "electronic_polarisability_Å3_per_formula_unit": 21.3, "static_permittivity_tensor": [[9.44, 0, 0], [0, 9.44, 0], [0, 0, 9.68]], "electronic_permittivity_tensor": [[7.53, 0, 0], [0, 7.53, 0], [0, 0, 7.47]], "born_charges_e": [{"site": "Cu1", "mean": 0.55, "tensor": [[0.51, 0.16, 0], [-0.16, 0.51, 0], [0, 0, 0.64]]}, {"site": "Cu2", "mean": 0.62, "tensor": [[0.75, -0.1, 0], [0.1, 0.75, 0], [0, 0, 0.37]]}, {"site": "Ga", "mean": 2.82, "tensor": [[2.72, 0.05, 0], [-0.05, 2.72, 0], [0, 0, 3.04]]}, {"site": "B", "mean": 1.94, "tensor": [[1.92, -0.21, 0], [0.21, 1.92, 0], [0, 0, 1.97]]}, {"site": "S", "mean": -1.48, "tensor": [[-1.65, 0.14, -0.73], [0.09, -1.3, 0.15], [-0.67, 0.14, -1.5]]}], "infrared_active_frequencies_cm-1": [89, 115, 124, 147, 221, 258, 302, 331, 378, 402, 593, 599], "permittivity_that_each_adds": [0.0, 0.0, 0.08, 0.06, 0.59, 0.37, 0.05, 0.0, 0.2, 0.09, 0.19, 0.37], "other_optical_frequencies_cm-1": [323, 338, 402], "highest_polar_longitudinal_frequency_cm-1": 621}, "structure": {"cell": {"a": 5.138, "c": 9.851}, "sites": [["Cu", "2a", 0, 0, 0], ["Cu", "2c", 0, 0.5, 0.25], ["Ga", "2b", 0, 0, 0.5], ["B", "2d", 0, 0.5, 0.75], ["S", "8g", 0.2185, 0.2778, 0.8627]], "relaxed_in": "r²SCAN", "starting_structure": "a calculated one from the Open Quantum Materials Database"}, "ground_state": {"method": "r²SCAN", "program": "dft", "energy_above_hull_meV_per_atom": 9, "magnetic_order": "none"}, "notes_on_the_results": {"notes": ["The k-mesh may be coarse for the vibrations. It wasn't refined further, since a small error in their forces would change the static permittivity by under 4%.", "Of the 2.00 that the ions add to the mean permittivity, 0.59 comes from the vibration at 221 cm⁻¹ (kinetic energy 56% S, 22% Cu and 16% Ga), 0.37 from that at 258 cm⁻¹ (54% S, 24% Ga and 19% Cu) and 0.37 from that at 599 cm⁻¹ (87% B and 13% S). The polar vibrations' mean frequency, weighted by what each adds and taken over inverse squares, is 279 cm⁻¹. That leaves out those under 147 cm⁻¹, which together add only 0.09.", "The lowest optical vibration's kinetic energy is 76% Cu and 15% S, and the highest one's 87% B and 13% S."], "on_the_method": {"known_error": "In our tests against measurements, in r²SCAN, electronic permittivities over 5, in transition metals' compounds, were typically 16% too high (12 crystals), and static ones under 20 in those compounds were 13% off (10, mostly measured at room temperature)."}}, "run_times": {"this_property": ["r²SCAN DFPT Γ-point phonons, permittivity and Born charges with their ground state (8 atoms, 128 k-points, 128-point k-mesh for the density and further k-points of its own for the field's response): 21 s on 16 vCPUs (AMD EPYC)."]}}